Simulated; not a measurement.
{"formula": "Tl2FeP2O6", "space_group": "C2/m", "property": "Bader charges", "method": {"name": "r²SCAN+U (U = 2.5 eV on Fe), with Bader's analysis of the density", "program": "our DFT code", "known_error": "In our tests on over 100 crystals, our DFT code's and VASP's mean charges of an element differed by 0.01 e in the median, and by about 0.3 e at most, in perchlorates, where our DFT code's match a calculation with all the electrons."}, "notes": ["A Bader charge is not an oxidation state: in a salt it's usually smaller, and in an alloy it also counts how the atoms share the space.", "Our own script averages the atoms' charges, and gives any maximum of the density on a bond between two like atoms of a non-metal or metalloid to those atoms.", "The values leave out spin–orbit coupling.", "The remaining notes are on the crystal's structure and ground state.", "In our tests on oxides, the gap in r²SCAN with a U missed measured ones by 0.5 eV on average, and was about as often too wide as too narrow.", "With spin–orbit coupling a gap in r²SCAN+U is usually too narrow, so it needn't be nearer the real one than the gap without.", "r²SCAN+U can choose the wrong magnetic order, or give one to a crystal that really has none."], "values": {"mean_charges_e": {"Tl": 0.8, "Fe": 1.6, "P": 3.03, "O": -1.54}, "mean_basin_volumes_Å3": {"Tl": 24.5, "Fe": 10.0, "P": 5.3, "O": 14.2}}, "structure": {"cell": {"a": 9.759, "b": 5.788, "c": 6.461, "beta": 122.18}, "sites": [["Tl", "4i", 0.2243, 0, 0.6721], ["Fe", "2a", 0, 0, 0], ["P", "4i", 0.4292, 0, 0.2975], ["O", "4i", 0.2507, 0, 0.2235], ["O", "8j", 0.0246, 0.2791, 0.7819]], "relaxed_in": "r²SCAN+U (U = 2.5 eV on Fe)", "starting_structure": "a calculated one from the Alexandria database"}, "ground_state": {"method": "r²SCAN+U", "program": "our DFT code", "energy_above_hull_meV_per_atom": 50, "magnetic_order": "antiferromagnetic"}, "run_times": {"this_property": ["Our DFT code, r²SCAN+U single point with Bader charges (22 atoms, 144 k-points, spin-polarised): 26 s on 16 vCPUs (AMD EPYC)."]}}